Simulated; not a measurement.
{"formula": "YTa2N4", "space_group": "Cmcm", "property": "electric field gradients and quadrupole couplings", "method": {"name": "r²SCAN", "program": "dft", "known_error": "In our tests on 74 crystals, 83 quadrupole couplings of various elements lay typically 10% from the measured ones, and within 25% four times in five, though small ones can be far off."}, "notes": ["The gradients are for atoms at rest. Vzz is the tensor's principal value of largest size. A coupling is the size of eQVzz/h, for the isotope's tabulated quadrupole moment Q (Stone, IAEA, INDC(NDS)-0833, 2021). A site's number counts its element's sites in the structure's order.", "Spin–orbit coupling is left out, which can move the gradients at and beside Ta. In our tests it moved some heavy elements' by next to nothing, and Bi's in Bi₂Se₃ by over half."], "caution": "Some of these results are doubtful; see the notes after them.", "structure": {"cell": {"a": 3.115, "b": 10.164, "c": 10.323}, "sites": [["Y", "4c", 0, 0.1166, 0.25], ["Ta", "8f", 0, 0.3711, 0.068], ["N", "4a", 0, 0, 0], ["N", "4c", 0, 0.4437, 0.25], ["N", "8f", 0, 0.2681, 0.6119]], "relaxed_in": "r²SCAN", "starting_structure": "a calculated one from the Open Quantum Materials Database"}, "values": {"sites": {"Y": {"Vzz_1e21_V_per_m2": 8.64, "asymmetry": 0.46}, "Ta": {"Vzz_1e21_V_per_m2": -15.3, "asymmetry": 0.07, "isotope": "181Ta", "quadrupole_coupling_size_MHz": 1176, "highest_NQR_line_MHz": 252}, "N1": {"Vzz_1e21_V_per_m2": 0.98, "asymmetry": 0.32, "Vzz_axis": "at 82° to its shortest bond (to Ta)", "isotope": "14N", "quadrupole_coupling_size_MHz": 0.487, "highest_NQR_line_MHz": 0.404}, "N2": {"Vzz_1e21_V_per_m2": -2.09, "asymmetry": 0.58, "Vzz_axis": "along c", "isotope": "14N", "quadrupole_coupling_size_MHz": 1.03, "highest_NQR_line_MHz": 0.926}, "N3": {"Vzz_1e21_V_per_m2": -1.42, "asymmetry": 0.37, "Vzz_axis": "towards a neighbouring Ta", "isotope": "14N", "quadrupole_coupling_size_MHz": 0.701, "highest_NQR_line_MHz": 0.59}}}, "ground_state": {"method": "r²SCAN", "program": "dft", "energy_above_hull_meV_per_atom": 0, "magnetic_order": "none"}, "notes_on_the_results": {"notes": ["By Löwdin's projections, N1's p orbital along the axis of Vzz holds 1.40 electrons, and the two across it 1.43 each on average; N2's p orbital along the axis of Vzz holds 1.47 electrons, and the two across it 1.38 each on average; N3's p orbital along the axis of Vzz holds 1.45 electrons, and the two across it 1.41 each on average. These counts move charge from anions to cations, so they compare only between sites with like neighbours, and to about 0.03 electron. In our tests an imbalance of under 0.2 electron followed the gradient poorly.", "At Y and Ta, a coarser mesh of k-points may change the gradient by up to a quarter, or by 0.04 × 10²¹ V/m² where it is small."]}, "run_times": {"this_property": ["r²SCAN single point with electric field gradients, 2 runs (14 atoms): 7 s (576 k-points) and 12 s (1,176 k-points) on 16 vCPUs (AMD EPYC).", "r²SCAN single point (14 atoms, 576 k-points): 9 s on 16 vCPUs (AMD EPYC).", "Together these used 7.5 vCPU-minutes."]}}